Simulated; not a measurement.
{"formula": "Ba2CuSi2O7", "space_group": "P-42_1m", "property": "lattice thermal conductivity", "of": {"temperature_K": 600}, "method": {"name": "the phonons' Boltzmann equation with three-phonon, four-phonon and isotope scattering but none by spins, and wave-like tunnelling between branches, on forces from r²SCAN", "program": "The DFT code, phono3py 4.13 and FourPhonon 1.3, with our own scripts for the force constants", "known_error": "In our tests near 300 K, some in PBEsol, crystals that were too anharmonic for this method or had imaginary modes came out at 0.3 to 4 times the measured value."}, "notes": ["The forces are those of the antiferromagnetic state that was calculated, at 0 K. Heat that the spins carry is left out, and so is their scattering of phonons. That scattering would lower the lattice's part, above all where the spins are disordered. In our test at 300 K, MnF₂, MnO and MnTe, and NiO and Fe₂O₃ with a U, came out at 0.7 to 1.4 times their measured conductivities, but Cr₂O₃ at 3.4 times.", "An element's sites are numbered in the order in which the structure lists them.", "Wavevectors q are in the reciprocal axes of the conventional cell.", "The remaining notes are on the crystal's structure and ground state.", "r²SCAN can choose the wrong magnetic order, or give one to a crystal that really has none."], "caution": "Some of these results are doubtful; see the notes after them.", "values": {"conductivity_W_per_m_K": null}, "structure": {"cell": {"a": 8.331, "c": 5.28}, "sites": [["Ba", "4e", 0.1671, 0.6671, 0.4918], ["Cu", "2a", 0, 0, 0], ["Si", "4e", 0.3658, 0.8658, 0.0235], ["O", "2c", 0, 0.5, 0.8716], ["O", "4e", 0.3662, 0.8662, 0.72], ["O", "8f", 0.0788, 0.1974, 0.846]], "relaxed_in": "r²SCAN", "starting_structure": "a measured one from the Crystallography Open Database"}, "ground_state": {"method": "r²SCAN", "program": "dft", "energy_above_hull_meV_per_atom": 25, "magnetic_order": "antiferromagnetic"}, "notes_on_the_results": {"notes": ["The conductivity isn't settled, since at 600 K the calculated widths of its phonons are on average 8.3% of their frequencies, and we trust this perturbation theory only up to 8%. The fitted force constants give no imaginary phonon.", "The solution itself came to 1.18 W/(m K), as a mean over directions. That and the figures below may be far off, and count as no values. In our tests, crystals that were too anharmonic mostly came out at 0.4 to 0.9 times their measured conductivities, but CuI at 4 times. The force constants were fitted to the forces in 58 randomly displaced supercells, with Born charges found by perturbation theory with PBEsol+U, on the crystal as relaxed in that, with a U of 7 eV on Cu.", "By direction, the solution came to 1.33 W/(m K) in the plane of a and b, and 0.87 along c.", "The heat capacity is 2.44 MJ/(m³ K). In displacements as large as classical thermal motion's, the cubic forces are 21% of the harmonic ones. The strongest bonds set that figure, which says little of a loosely held atom. Over all the modes, most of which carry little heat, the phonons' widths are on average 8.3% of their frequencies. Four-phonon collisions make 20% of the scattering of those that carry the heat.", "Half of the heat is carried by phonons below 42 cm⁻¹, and nine tenths below 288, in a spectrum that reaches 1041 and whose widest gap runs from 648 to 823. Half is carried by free paths of over 13 nm, in modes that hold 0.32% of the heat capacity. Half is carried by phonons that are faster than 2.4 km/s, and half by those that live longer than 4.7 ps. These medians follow whichever modes still carry the heat, so more scattering can raise them.", "By frequency, in steps of 50 cm⁻¹ from zero, the shares of the heat are 61, 15, 6, 5, 3, 1, 1, 1, 0 and 2%, with 5% above 500. By branch, counted from the lowest at each wavevector, the first 6 carry 21, 32, 14, 5, 1 and 1%, and the other 66 together 27%.", "These are the 8 modes with the largest shares of the heat on this mesh of 225 wavevectors, each with its number of equivalent wavevectors, its frequency, speed and lifetime, and their joint share: branch 2 at q = (1/5, 0, 0), ×4, 27 cm⁻¹, 3.1 km/s, 23 ps, 13.7%; branch 2 at q = (1/5, 0, 1/9), ×8, 34 cm⁻¹, 2.9 km/s, 8.6 ps, 6.8%; branch 3 at q = (0, 0, 1/9), ×2, 36 cm⁻¹, 5.0 km/s, 11 ps, 6.4%; branch 1 at q = (1/5, 0, 1/9), ×8, 29 cm⁻¹, 2.4 km/s, 11 ps, 6.2%; branch 3 at q = (1/5, 0, 0), ×4, 44 cm⁻¹, 4.5 km/s, 4.7 ps, 5.6%; branch 1 at q = (1/5, 0, 0), ×4, 23 cm⁻¹, 2.9 km/s, 6.4 ps, 3.1%; branch 1 at q = (1/5, 1/5, 1/9), ×8, 37 cm⁻¹, 2.4 km/s, 5.5 ps, 2.6%; branch 4 at q = (1/5, 1/5, 0), ×4, 63 cm⁻¹, 3.7 km/s, 3.2 ps, 2.2%. The modes nearest Γ also stand for the longer waves that the mesh misses, so their shares, and those of the lowest frequencies, depend on the mesh. The four-phonon rates are sampled at random, so the lifetime and share of a mode that is scattered mostly that way can be far off.", "It would be 17% higher without four-phonon scattering, the same with one isotope of each element, and the same by relaxation times. Tunnelling between modes gives 44% of it, or 0.51 W/(m K), which is left out of the shares of the heat above. Our own correction for the longest sound waves, which phono3py's mesh samples poorly, gives 12% of the conductivity. In grains of 100 nm, whose walls scatter every phonon, it is 1.06 W/(m K), or 90% as much. Of the heat in those grains, tunnelling aside, half is carried below 47 cm⁻¹ and nine tenths below 351, and the lowest three branches carry 60%. With the bulk crystal's tunnelling, the conductivity within such a grain is 1.20 W/(m K) along a, 1.20 along b and 0.77 along c. Tunnelling isn't calculated again for the mean values without four-phonon scattering, with one isotope of each element and in grains, but is held at 0.51 W/(m K).", "By the fitted force constants, the lowest optical mode at Γ is 58 cm⁻¹, moving the atoms mostly perpendicular to c, with 96% of its kinetic energy on Ba; and the lowest mode of the waves that double the cell, at X, is 53 cm⁻¹, moving the atoms mostly along c, with 60% of its kinetic energy on Ba, 21% on O (13% on O3) and 11% on Cu.", "At 600 K its phonons are strongly damped. Heat then also shifts their frequencies, which is left out, and can change the value by a third or more.", "A separate calculation of its harmonic spectrum, by frozen waves, found no imaginary mode at its own wavevectors.", "The remaining notes are on the crystal's structure and ground state.", "Without a U, the gap in r²SCAN of a compound with moments on an open d shell can be several times too narrow."]}, "run_times": {"this_property": ["Drawing of randomly displaced supercells: 2 s on 4 vCPUs (Intel Xeon).", "r²SCAN single point, 62 runs (spin-polarised): from 25 s (96 atoms, 4 k-points) to 2.1 min (120 atoms, 12 k-points) on 16 vCPUs (AMD EPYC), summing to 47 min.", "PBEsol+U single point, 4 runs (24 atoms, spin-polarised): from 11 s (16 k-points, light settings) to 24 s (24 k-points) on 4 vCPUs (AMD EPYC), summing to 64 s.", "PBEsol+U single point (24 atoms, 175 k-points, spin-polarised): 25 s on 16 vCPUs (AMD EPYC).", "PBEsol+U search for the lowest filling of the orbitals, 2 runs (24 atoms, 8 k-points, spin-polarised, light settings): 12 to 16 s each on 4 vCPUs (AMD EPYC).", "PBEsol+U relaxation (24 atoms, 24 k-points, spin-polarised, 6 steps): 19 s on 16 vCPUs (AMD EPYC).", "PBEsol+U single point with band energies, 2 runs (24 atoms, 175 k-points, spin-polarised): 29 s (bands at 43 k-points) and 90 s (bands at 40 k-points) on 16 vCPUs (AMD EPYC).", "PBEsol+U DFPT permittivity and Born charges with their ground state (24 atoms, 54 k-points, 96-point k-mesh for the field's response in a reduced basis, spin-polarised): 4.7 min on 16 vCPUs (AMD EPYC).", "phono3py and FourPhonon, phonon Boltzmann transport with three-phonon scattering and randomly sampled four-phonon processes, after a fit of force constants to given forces (24 atoms, 225 three-phonon q-points): 3.1 min on 16 vCPUs (AMD EPYC).", "Together these used 15 vCPU-hours."]}}